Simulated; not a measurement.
{"formula": "CsCuNiCl6", "space_group": "C2", "property": "magnetic ground state among collinear orders", "method": {"name": "r²SCAN+U+rVV10 (U = 2.4 eV on Ni)", "program": "dft", "known_error": "On oxides and halides with a U in our tests, it told rightly whether a magnet has a net moment or is an antiferromagnet in 158 of 184, missed measured ordered moments by 0.3 μB on average, and gave an order to 10 of 11 that really have none. Its competing phases and elements may have used any of our builds. Put on one zero, their energies agreed within 0.13 meV per atom in nine of ten, but about one magnetic run in fifty ended in another state."}, "notes": ["The moments are spins alone, and a site's is that within a sphere whose radius is about 0.4 of its atom's shortest bond.", "A label such as Cl1 counts that element's sites, in the structure's order.", "r²SCAN binds monovalent Cu in halides too weakly against divalent Cu and the metal, by 0.3 to 0.5 eV for each Cu atom in our tests against measurement. So it makes the real CuCl, CuBr and CuI unstable, and halides with less Cu too stable.", "In our tests on five chlorides and bromides, the gap in r²SCAN with a U was up to 1.5 eV too narrow."], "caution": "Some of these results are doubtful; see the notes after them.", "values": {"magnetic_order": "ferromagnetic", "kind_of_order_is_decided_in_this_method": false, "net_moment_μB_per_formula_unit": 2.0, "magnetisation_T": 0.092, "site_moments_μB": {"Cu": 0.06, "Ni": 1.65, "Cl1": 0.03, "Cl3": 0.04}, "list_of_orders": [{"order": "spins opposed in half of the Ni–Ni pairs at 5.95 Å and none at 7.85 Å", "energy_meV_per_magnetic_atom": -0.2}, {"order": "spins opposed in half of the Ni–Ni pairs at 5.95 Å and all at 7.85 Å", "energy_meV_per_magnetic_atom": -0.1}, {"order": "spins opposed in none of the Ni–Ni pairs at 5.95 Å and all at 7.85 Å", "energy_meV_per_magnetic_atom": 0.0}, {"order": "parallel spins", "energy_meV_per_magnetic_atom": 0}, {"order": "spins opposed in all of the Ni–Ni pairs at 5.95 Å and all at 7.85 Å", "energy_meV_per_magnetic_atom": 0.5}]}, "structure": {"cell": {"a": 6.529, "b": 9.957, "c": 7.847, "beta": 95.79}, "sites": [["Cs", "2a", 0, 0, 0], ["Cu", "2b", 0, 0.7128, 0.5], ["Ni", "2b", 0, 0.3649, 0.5], ["Cl", "4c", 0.1314, 0.5526, 0.6705], ["Cl", "4c", 0.1716, 0.2305, 0.7101], ["Cl", "4c", 0.1856, 0.8644, 0.6492]], "relaxed_in": "r²SCAN+U+rVV10 (U = 2.4 eV on Ni)", "starting_structure": "a calculated one from the Alexandria database"}, "ground_state": {"method": "r²SCAN+U+rVV10", "program": "dft", "energy_above_hull_meV_per_atom": 105}, "notes_on_the_results": {"notes": ["By their coarse meshes of k-points, the list's energies can be several meV off.", "The lowest orders that were compared lie within 1 meV per magnetic atom of each other, so in this method the crystal would order only below about 10 K, if at all, unless other pairs of spins couple more strongly.", "The magnetic order is undecided, since the lowest states are too close to rank with confidence. One of them has opposed spins and no net moment, and the values are for another.", "No state is clearly lower than this one, of those found from seven collinear starts. The list's distances and energies, per Ni, are from rougher runs with fewer k-points, on the structure relaxed from parallel spins. With the full k-points, and relaxed only where that promised a gain, the best other state lies 0.1 meV per Ni lower. That is so slight that parallel spins are shown by convention. The gap depends on the order: in r²SCAN+U+rVV10 and on the same k-points, another state, with opposed spins and no net moment, has a gap that is 0.06 eV wider. The list leaves out further states, from +0.5 up.", "The electrons with a U may settle in several states, and this is the lowest that a search found in this cell."]}}